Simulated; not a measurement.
{"material": "amorphous SiO₂/largely crystalline HfO₂ with an oxide layer of 75% V and 25% Lu", "family": "dipole layers between amorphous silica and largely crystalline hafnia", "design": {"dopant": "Lu", "codopant": "V", "share": 75}, "added_cations_1e14_per_cm2": {"Lu": 1.81, "V": 5.44}, "method": "Learned potentials made this structure. NEP89 quenched the two films, and PET-MAD relaxed them, and then, with every mass set to 25 u, melted the middle of the stack at 5000 K, held it at 3200 K for 4.5 ps, cooled it to 1400 K in 9 ps and then to 100 K, and relaxed it. r²SCAN at 500 eV (PAW, Γ point, dipole correction) then relaxed it for up to 12 steps, towards 0.12 eV/Å. Atoms tagged 0 stayed where the potentials put them, and those tagged 2 moved as one body. The undoped stacks' and crystalline oxides' values were calculated beforehand in the DFT code, with the same PAW files. A threshold shift is the vacuum step of a blank, which is the same stack with a layer of HfO₂, less this stack's.", "check_against_measurements": "This method missed its check: for six elements, differences between mean shifts were 0.32 V off, where 0.25 was allowed and predicting no change gives 0.44. That supports a large change's direction, and not its size. The other quantities are unchecked. No measured shift was compared for Lu. No measured shift was compared for V.", "limits": "There is no silicon channel, gate metal or fixed charge, and the layer was put at the interface by hand. The potentials have no explicit long-range electrostatics. PET-MAD's energies favour large dipoles more than r²SCAN's do, so it probably exaggerates differences between layers. The slab's free faces can set its gap. The melt's height is fixed by an assumed volume for each oxide, which the added thickness mostly repeats.", "note": "This is one small glass. Its step scatters from glass to glass by 0.6 to 1.2 V, depending on the layer, so only the mean of many is a prediction. A state's shares are as the DFT code divides it among the atoms, and another division would give other shares.", "zero_of_the_shifts": "The blank only adds HfO₂ to HfO₂, which should shift nothing, yet its vacuum step lies 0.26 ± 0.05 V from that of the stack with no layer, for an unknown cause. So the zero of these shifts is unsure by about that much, and those from the blank were mostly more negative than the measured ones. This layer's mean shift is negative from the blank and positive from the stack with no layer, so the calculation doesn't show which way it moves a threshold.", "threshold_shift_of_all_cells_V": {"mean": -0.112, "standard_error": 0.066, "cells": 127, "mean_from_the_stack_with_no_layer": 0.15}, "r2SCAN": {"vacuum_step_hafnia_less_silica_eV": -1.141, "slab_gap_eV": 2.055, "highest_filled_state_shares": {"O": 0.95, "Si": 0.0, "Hf": 0.05, "V": 0.0, "Lu": 0.0}, "lowest_empty_state_shares": {"O": 0.28, "Si": 0.0, "Hf": 0.03, "V": 0.68, "Lu": 0.0}, "threshold_shift_V": -0.52, "largest_force_left_eV_per_angstrom": 0.105, "dopants": {"Lu": {"effective_coordination_number": 4.96, "oxygen_bond_angstrom": 2.203, "share_of_its_oxygens_on_Si": 0.27, "share_of_its_oxygens_on_Hf": 0.36}, "V": {"effective_coordination_number": 3.97, "oxygen_bond_angstrom": 1.724, "share_of_its_oxygens_on_Si": 0.04, "share_of_its_oxygens_on_Hf": 0.76}}, "Si_O_Si_bridges": 45, "oxygens_on_one_Si": 6, "O_O_bonds": 0}, "structure_from_the_learned_potentials": {"cell_angstrom": [10.5, 10.5, 30.0], "elements": "O O O O O O Si O O O O Si O Si O O O O O O Si Si O O O Si O O Si Si O O Si O O O Si Si O O O Si O Si O Si O O O O O Si Si Si O O Si Si O Si O Si O Si O O O Si O O O Si O Hf Hf O O Hf O Hf Hf O O Hf O O Hf O O O O O Hf Hf Hf O O O O O O Hf O Hf O O O Hf O Hf O Hf Hf Hf O O Hf O O O O O O Hf O O O O O O O O Hf O O O Hf Hf O O Hf Hf O O O O O V O O O O O O O Lu V O O V O V O O O V Lu V O O", "tags": "01110010100100101010101110010100001011001011010001100111001001001101110112221122112222222111111122212222122211122111112121111222112112212122211111111111111111111111111111", "positions_angstrom": [[5.513, 0.102, 5.678], [9.663, 0.681, 9.988], [10.174, 6.375, 12.179], [6.245, 6.732, 10.325], [1.048, 9.253, 6.441], [4.401, 6.578, 8.566], [4.313, 3.737, 9.795], [0.268, 1.223, 5.637], [6.724, 1.809, 12.332], [9.171, 1.807, 7.623], [7.974, 6.078, 5.509], [5.63, 2.968, 12.188], [6.774, 4.021, 6.487], [9.333, 6.546, 8.25], [8.306, 10.348, 12.115], [2.059, 8.61, 8.755], [10.024, 8.786, 10.948], [5.366, 3.629, 8.568], [9.277, 6.562, 9.84], [2.837, 3.448, 9.128], [5.191, 7.627, 9.477], [8.251, 4.642, 6.287], [4.323, 5.104, 10.767], [7.957, 7.626, 12.03], [6.465, 4.359, 11.886], [6.03, 10.327, 8.692], [4.247, 4.987, 6.524], [6.508, 0.202, 10.168], [10.263, 1.562, 8.775], [2.528, 8.523, 10.314], [8.074, 7.434, 7.696], [4.642, 2.486, 6.27], [9.298, 1.867, 6.003], [9.106, 3.44, 5.565], [8.9, 1.347, 14.331], [2.879, 0.58, 6.177], [6.748, 0.277, 11.779], [1.317, 5.992, 11.973], [4.71, 0.629, 8.151], [7.489, 8.835, 5.582], [3.022, 0.426, 13.221], [4.408, 0.924, 6.561], [1.919, 7.255, 11.163], [1.98, 0.605, 12.038], [7.22, 0.104, 7.638], [5.675, 5.727, 11.49], [5.75, 8.758, 8.455], [9.016, 5.047, 7.676], [2.831, 7.26, 6.621], [1.962, 2.07, 11.295], [2.197, 9.968, 10.894], [1.318, 0.357, 6.557], [1.547, 7.996, 7.348], [1.621, 3.265, 10.259], [0.372, 0.336, 12.413], [1.434, 4.65, 11.091], [7.268, 7.373, 6.262], [4.265, 6.544, 6.944], [5.676, 9.91, 12.536], [5.257, 3.793, 6.956], [1.049, 0.831, 8.094], [7.16, 7.246, 13.412], [5.643, 7.14, 6.302], [7.098, 10.354, 6.026], [4.742, 2.604, 10.87], [4.132, 8.332, 10.463], [0.276, 7.023, 7.63], [9.739, 10.341, 11.36], [5.72, 6.628, 12.871], [0.271, 2.96, 9.428], [8.124, 0.929, 5.365], [9.293, 7.38, 11.214], [2.098, 10.01, 20.847], [0.401, 1.851, 24.205], [0.402, 7.106, 24.203], [5.654, 3.004, 24.626], [0.837, 2.41, 20.284], [7.66, 5.17, 16.956], [9.156, 8.256, 24.628], [9.153, 9.691, 23.099], [0.029, 0.536, 20.397], [6.72, 10.069, 18.614], [2.147, 8.253, 24.629], [7.401, 7.107, 24.208], [7.401, 0.602, 22.618], [3.901, 0.602, 22.616], [2.152, 4.44, 23.106], [5.652, 8.255, 24.635], [9.152, 5.813, 24.576], [7.054, 4.399, 18.708], [5.56, 9.839, 21.024], [2.703, 7.245, 20.235], [2.212, 8.962, 19.013], [1.209, 1.472, 16.936], [7.359, 0.361, 20.439], [2.734, 8.632, 14.806], [7.405, 3.328, 22.811], [3.902, 5.853, 22.621], [0.405, 5.844, 22.623], [5.518, 9.353, 16.494], [0.403, 3.319, 22.814], [3.901, 7.104, 24.207], [5.649, 0.564, 24.573], [2.151, 9.689, 23.098], [2.116, 2.855, 17.972], [0.402, 8.568, 22.805], [2.155, 5.811, 24.577], [5.653, 4.444, 23.102], [5.888, 7.121, 19.72], [10.086, 5.856, 14.346], [10.347, 7.971, 14.797], [5.651, 9.692, 23.104], [9.156, 4.442, 23.105], [7.38, 5.686, 20.372], [5.658, 1.96, 17.862], [6.343, 6.51, 16.64], [4.076, 0.639, 20.516], [5.874, 1.787, 20.442], [2.15, 3.001, 24.634], [7.547, 0.689, 16.331], [3.902, 3.327, 22.817], [9.995, 3.868, 14.314], [2.096, 4.65, 21.013], [5.297, 3.373, 19.338], [0.834, 0.052, 18.531], [9.151, 0.561, 24.572], [3.903, 8.575, 22.818], [0.401, 0.594, 22.62], [7.663, 3.577, 15.734], [1.3, 8.169, 17.142], [7.401, 5.854, 22.624], [9.25, 5.185, 20.869], [6.466, 8.123, 17.799], [9.152, 3.003, 24.631], [5.65, 5.813, 24.576], [5.861, 4.52, 20.947], [7.402, 1.858, 24.201], [9.817, 7.463, 17.689], [7.401, 8.575, 22.817], [2.15, 0.559, 24.57], [3.901, 1.854, 24.202], [0.634, 6.022, 20.544], [9.078, 9.728, 20.989], [8.189, 6.704, 18.635], [0.608, 10.336, 15.663], [3.624, 10.297, 18.762], [8.881, 1.476, 19.854], [4.051, 2.523, 15.075], [0.271, 7.732, 19.465], [4.968, 1.052, 15.462], [4.469, 3.622, 16.14], [8.125, 6.15, 14.139], [8.465, 8.685, 16.976], [1.517, 5.817, 13.561], [0.83, 4.868, 18.95], [8.628, 9.766, 15.049], [1.846, 3.5, 19.568], [7.048, 8.556, 14.339], [3.515, 2.601, 20.026], [6.085, 0.517, 17.061], [2.396, 2.051, 15.441], [9.083, 2.724, 15.215], [4.057, 5.086, 18.904], [4.645, 3.097, 13.475], [9.607, 5.852, 16.463], [4.153, 6.682, 19.417], [4.55, 9.793, 14.227], [1.244, 8.77, 15.487], [3.991, 7.725, 18.116], [10.016, 2.366, 16.644]]}, "structure_after_r2SCAN": {"cell_angstrom": [10.5, 10.5, 30.0], "elements": "O O O O O O Si O O O O Si O Si O O O O O O Si Si O O O Si O O Si Si O O Si O O O Si Si O O O Si O Si O Si O O O O O Si Si Si O O Si Si O Si O Si O Si O O O Si O O O Si O Hf Hf O O Hf O Hf Hf O O Hf O O Hf O O O O O Hf Hf Hf O O O O O O Hf O Hf O O O Hf O Hf O Hf Hf Hf O O Hf O O O O O O Hf O O O O O O O O Hf O O O Hf Hf O O Hf Hf O O O O O V O O O O O O O Lu V O O V O V O O O V Lu V O O", "tags": "01110010100100101010101110010100001011001011010001100111001001001101110112221122112222222111111122212222122211122111112121111222112112212122211111111111111111111111111111", "positions_angstrom": [[5.513, 0.102, 5.678], [9.658, 0.675, 9.982], [10.184, 6.366, 12.14], [6.253, 6.719, 10.294], [1.048, 9.253, 6.441], [4.401, 6.578, 8.566], [4.312, 3.719, 9.787], [0.268, 1.223, 5.637], [6.743, 1.8, 12.315], [9.171, 1.807, 7.623], [7.974, 6.078, 5.509], [5.668, 2.972, 12.136], [6.774, 4.021, 6.487], [9.333, 6.546, 8.25], [8.32, 10.315, 12.121], [2.059, 8.61, 8.755], [10.023, 8.776, 10.93], [5.366, 3.629, 8.568], [9.269, 6.54, 9.834], [2.837, 3.448, 9.128], [5.193, 7.627, 9.47], [8.251, 4.642, 6.287], [4.327, 5.082, 10.761], [7.955, 7.593, 12.002], [6.517, 4.341, 11.793], [6.03, 10.327, 8.692], [4.247, 4.987, 6.524], [6.556, 0.218, 10.146], [10.263, 1.562, 8.775], [2.542, 8.54, 10.304], [8.074, 7.434, 7.696], [4.642, 2.486, 6.27], [9.298, 1.867, 6.003], [9.106, 3.44, 5.565], [8.912, 1.401, 14.148], [2.879, 0.58, 6.177], [6.767, 0.275, 11.753], [1.334, 6.007, 11.942], [4.71, 0.629, 8.151], [7.489, 8.835, 5.582], [3.039, 0.484, 13.18], [4.408, 0.924, 6.561], [1.92, 7.285, 11.154], [1.987, 0.63, 12.008], [7.22, 0.104, 7.638], [5.693, 5.701, 11.447], [5.75, 8.758, 8.455], [9.016, 5.047, 7.676], [2.831, 7.26, 6.621], [1.94, 2.095, 11.286], [2.221, 9.99, 10.871], [1.318, 0.357, 6.557], [1.547, 7.996, 7.348], [1.61, 3.28, 10.24], [0.39, 0.312, 12.39], [1.434, 4.679, 11.047], [7.268, 7.373, 6.262], [4.265, 6.544, 6.944], [5.686, 9.896, 12.474], [5.257, 3.793, 6.956], [1.049, 0.831, 8.094], [7.147, 7.214, 13.377], [5.643, 7.14, 6.302], [7.098, 10.354, 6.026], [4.756, 2.578, 10.846], [4.142, 8.329, 10.464], [0.276, 7.023, 7.63], [9.752, 10.328, 11.342], [5.72, 6.581, 12.836], [0.261, 2.966, 9.418], [8.124, 0.929, 5.365], [9.296, 7.369, 11.193], [2.029, 10.125, 20.624], [0.306, 1.971, 23.961], [0.307, 7.226, 23.959], [5.56, 3.124, 24.382], [0.767, 2.537, 20.039], [7.626, 5.255, 16.713], [9.061, 8.376, 24.384], [9.058, 9.811, 22.855], [-0.065, 0.665, 20.163], [6.711, 10.129, 18.408], [2.052, 8.374, 24.385], [7.306, 7.228, 23.964], [7.306, 0.722, 22.374], [3.806, 0.722, 22.372], [2.057, 4.56, 22.862], [5.557, 8.376, 24.392], [9.057, 5.934, 24.332], [6.971, 4.508, 18.458], [5.471, 9.978, 20.772], [2.631, 7.356, 20.024], [2.145, 9.07, 18.808], [1.193, 1.537, 16.754], [7.275, 0.515, 20.213], [2.713, 8.64, 14.624], [7.31, 3.448, 22.568], [3.807, 5.973, 22.377], [0.31, 5.965, 22.38], [5.469, 9.435, 16.323], [0.308, 3.439, 22.57], [3.806, 7.224, 23.964], [5.554, 0.684, 24.329], [2.056, 9.809, 22.854], [2.048, 2.997, 17.729], [0.307, 8.689, 22.561], [2.06, 5.932, 24.334], [5.558, 4.565, 22.858], [5.829, 7.22, 19.489], [10.101, 5.862, 14.277], [10.309, 8.039, 14.598], [5.556, 9.812, 22.86], [9.061, 4.562, 22.861], [7.297, 5.773, 20.128], [5.7, 2.011, 17.682], [6.292, 6.587, 16.44], [3.981, 0.776, 20.281], [5.783, 1.93, 20.212], [2.055, 3.121, 24.39], [7.568, 0.741, 16.13], [3.807, 3.447, 22.573], [9.974, 3.891, 14.142], [2.004, 4.775, 20.767], [5.21, 3.493, 19.082], [0.748, 0.138, 18.319], [9.056, 0.681, 24.328], [3.808, 8.696, 22.575], [0.306, 0.715, 22.376], [7.624, 3.61, 15.564], [1.249, 8.249, 16.943], [7.306, 5.974, 22.38], [9.162, 5.266, 20.64], [6.449, 8.193, 17.594], [9.057, 3.124, 24.387], [5.555, 5.934, 24.332], [5.756, 4.633, 20.694], [7.307, 1.978, 23.957], [9.779, 7.547, 17.513], [7.306, 8.696, 22.573], [2.056, 0.679, 24.326], [3.806, 1.974, 23.958], [0.529, 6.127, 20.323], [8.981, 9.864, 20.748], [8.13, 6.802, 18.429], [0.623, 10.409, 15.455], [3.516, 10.443, 18.512], [8.808, 1.622, 19.617], [4.048, 2.605, 14.983], [0.198, 7.86, 19.284], [4.97, 1.138, 15.329], [4.458, 3.661, 16.107], [8.107, 6.119, 14.114], [8.444, 8.756, 16.769], [1.538, 5.841, 13.529], [0.706, 4.995, 18.708], [8.639, 9.813, 14.822], [1.75, 3.644, 19.312], [7.041, 8.537, 14.272], [3.434, 2.725, 19.773], [6.111, 0.587, 16.869], [2.387, 2.141, 15.271], [9.051, 2.764, 15.052], [3.94, 5.209, 18.675], [4.697, 3.189, 13.415], [9.612, 5.906, 16.329], [4.079, 6.794, 19.209], [4.549, 9.815, 14.167], [1.216, 8.827, 15.279], [3.906, 7.838, 17.912], [10.004, 2.429, 16.47]]}, "run_times": ["melt and quench of 2 cells with the learned potential PET-MAD, 64 runs (170 atoms): 2,165 to 5,495 s each on 4 vCPUs (AMD EPYC, Intel Xeon).", "r²SCAN relaxation, 128 runs (170 atoms): 115 to 897 s each on 16 vCPUs (AMD EPYC, Intel Xeon).", "HSE06 single point, 4 runs (170 atoms): 672 to 1,406 s each on 16 vCPUs (AMD EPYC, Intel Xeon)."]}